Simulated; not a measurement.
{"formula": "Sr2Zn2O2TeSe", "space_group": "P3m1", "property": "electronic permittivity and Born charges", "method": {"name": "HSE06 perturbation theory, with the ions held, on the structure from r²SCAN", "program": "dft", "known_error": "In our tests of HSE06 on 19 crystals without moments, the electronic permittivity was typically 2% from the measured one, and at worst 35% too low."}, "notes": ["The indices and the reflectance, at normal incidence, hold well below the gap and above the vibrations, and the polarisability is by Clausius and Mossotti's relation. A single permittivity is a mean over directions, and the single index and the reflectance follow from the mean electronic permittivity. The principal indices are listed lowest first, and the birefringence is their spread.", "Tensors have x along a and y in the plane of a and b, and a Born tensor is that of the atom at its site's listed position, with a row for each direction of the field. An element's sites are numbered in the structure's order.", "The structure's stability wasn't tested in HSE06.", "The values leave out spin–orbit coupling.", "The remaining notes are on the crystal's structure and ground state.", "The gap of an oxide of Zn, Cd, In or tetravalent Sn in r²SCAN is often half the real one.", "With spin–orbit coupling a gap in r²SCAN is usually too narrow, so it needn't be nearer the real one than the gap without."], "caution": "Some of these results are doubtful; see the notes after them.", "structure": {"cell": {"a": 4.108, "c": 12.067}, "sites": [["Sr", "1a", 0, 0, 0], ["Sr", "1b", "1/3", "2/3", 0.4803], ["Zn", "1c", "2/3", "1/3", 0.2718], ["Zn", "1c", "2/3", "1/3", 0.7916], ["O", "1c", "2/3", "1/3", 0.4283], ["O", "1c", "2/3", "1/3", 0.9483], ["Te", "1a", 0, 0, 0.6977], ["Se", "1b", "1/3", "2/3", 0.198]], "relaxed_in": "r²SCAN", "starting_structure": "a calculated one from the Open Quantum Materials Database"}, "values": {"electronic_permittivity": 4.92, "refractive_index": 2.22, "principal_refractive_indices": [2.046, 2.3, 2.3], "birefringence": 0.254, "reflectance_below_the_gap": 0.143, "electronic_polarisability_Å3_per_formula_unit": 23.9, "electronic_permittivity_tensor": [[5.29, 0, 0], [0, 5.29, 0], [0, 0, 4.19]], "born_charges_e": [{"site": "Sr1", "mean": 2.54, "tensor": [[2.44, 0, 0], [0, 2.44, 0], [0, 0, 2.74]]}, {"site": "Sr2", "mean": 2.52, "tensor": [[2.43, 0, 0], [0, 2.43, 0], [0, 0, 2.71]]}, {"site": "Zn1", "mean": 2.08, "tensor": [[2.27, 0, 0], [0, 2.27, 0], [0, 0, 1.7]]}, {"site": "Zn2", "mean": 1.94, "tensor": [[2.13, 0, 0], [0, 2.13, 0], [0, 0, 1.56]]}, {"site": "O1", "mean": -2.44, "tensor": [[-2.24, 0, 0], [0, -2.24, 0], [0, 0, -2.83]]}, {"site": "O2", "mean": -2.45, "tensor": [[-2.24, 0, 0], [0, -2.24, 0], [0, 0, -2.86]]}, {"site": "Te", "mean": -2.0, "tensor": [[-2.29, 0, 0], [0, -2.29, 0], [0, 0, -1.43]]}, {"site": "Se", "mean": -2.19, "tensor": [[-2.49, 0, 0], [0, -2.49, 0], [0, 0, -1.6]]}]}, "ground_state": {"method": "r²SCAN", "program": "dft", "energy_above_hull_meV_per_atom": 13, "magnetic_order": "none"}, "notes_on_the_results": {"notes": ["Those differ slightly, which adds to the error of any difference between the runs, and can by itself fail a check.", "The field's k-mesh was a little too coarse. So HSE06's response is corrected by two thirds of the change that r²SCAN shows from that mesh to a converged one, since HSE06's electronic permittivity changed by about that share in our tests. Uncorrected, the mean electronic permittivity is 4.84.", "Where the gap without exact exchange is narrow or closed, as it is here, HSE06's electronic permittivity can be far off."]}, "run_times": {"this_property": ["HSE06 single point (8 atoms, 54 k-points): 12 s on 16 vCPUs (AMD EPYC).", "HSE06 DFPT permittivity and Born charges with their ground state (8 atoms, 54 k-points): 5.2 min on 16 vCPUs (AMD EPYC).", "r²SCAN DFPT permittivity and Born charges with their ground state (8 atoms, 54 k-points): 1.7 min on 4 vCPUs (Intel Xeon).", "r²SCAN DFPT permittivity and Born charges with their ground state (8 atoms, 144 k-points, further k-points of its own for the field's response): 23 s on 16 vCPUs (AMD EPYC).", "Together these used 99 vCPU-minutes."]}}